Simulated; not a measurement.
{"formula": "PaHSI", "space_group": "R3m", "property": "relaxed structure and formation energy", "method": {"name": "r²SCAN+rVV10", "program": "dft", "known_error": "On compounds of Pa to Cm in our tests, with or without rVV10, it missed over 50 measured formation enthalpies by 0.07 to 0.08 eV per atom and 147 volumes by 2.2% on average. Its competing phases and elements may have used any of our builds. Put on one zero, their energies agreed within 0.13 meV per atom in nine of ten, but about one magnetic run in fifty ended in another state."}, "notes": ["A learned potential took the relaxation's first steps, and DFT finished it. No distortion of lower symmetry was looked for, except any that an order of spins or orbitals brings, so the crystal may be unstable against one.", "The values with spin–orbit coupling rest on a further run, with no atom moved and the spins started along c. All the others leave it out. With Pa to Cm we haven't tested the coupling's effect on the formation energy against measurement, and it can differ much between functionals and between programs.", "The hull is built from a list of measured and predicted phases of these elements, in the same method. Most of those were relaxed by a learned potential and then loosely by DFT, which in a few left the potential's cell as it was.", "In our tests the cohesive energies of Th to Cm missed by up to 1 eV per atom.", "The states at the Fermi level are averaged over about 0.1 eV.", "The formation energy leaves out zero-point energy, which matters with so much hydrogen.", "Our list of phases has no other structure of this formula, so none was compared.", "Few compounds of Pa have been made, so a missing competing phase is likelier than usual.", "A partly filled 5f shell has several states in r²SCAN, and a calculation can end in one that is up to 0.1 eV per atom above the lowest, with another gap and another ranking of the magnetic orders.", "The moments on protactinium are the spins alone, without the orbital moment, which opposes the spin and is usually as large or larger. The real moments on protactinium, and their order, may be quite different, or they may vanish.", "Protactinium has no stable isotope, so this crystal is radioactive.", "r²SCAN puts the filled 5f levels of protactinium too high and the empty ones too low, which can close a gap, and then makes its magnetic order unreliable.", "r²SCAN+rVV10 can give a metal moments that are too large, or that the real one lacks, and can choose the wrong order."], "caution": "Some of these results are doubtful; see the notes after them.", "structure": {"cell": {"a": 3.944, "c": 20.947}, "sites": [["Pa", "3a", 0, 0, 0], ["H", "3a", 0, 0, 0.3427], ["S", "3a", 0, 0, 0.5944], ["I", "3a", 0, 0, 0.7744]], "relaxed_in": "r²SCAN+rVV10", "before_relaxation": {"source": "a calculated one from the Alexandria database", "space_group": "R3m", "cell": {"a": 3.957, "c": 22.312}, "sites": [["Pa", "3a", 0, 0, 0], ["H", "3a", 0, 0, 0.342], ["S", "3a", 0, 0, 0.5996], ["I", "3a", 0, 0, 0.7679]]}}, "values": {"formation_energy_eV_per_atom": -1.261, "energy_above_hull_meV_per_atom": 13, "cohesive_energy_eV_per_atom": 4.69, "band_gap_eV": 0.0, "states_at_fermi_level_per_eV_per_atom": 0.44, "unenhanced_sommerfeld_coefficient_mJ_per_K2_per_mol_of_atoms": 1.04, "density_g_per_cm3": 6.9, "volume_Å3_per_atom": 23.52, "magnetic_order": "ferromagnetic", "kind_of_order_is_decided_in_this_method": false, "net_moment_μB_per_formula_unit": 1.0, "formation_energy_with_spin_orbit_eV_per_atom": -1.26, "band_gap_with_spin_orbit_eV": 0.0, "states_at_fermi_level_with_spin_orbit_per_eV_per_atom": 0.6, "dimensions_of_bonding": 2, "is_polar": true, "nearest_neighbours_Å": {"Pa–H": 2.29, "Pa–S": 2.73, "H–I": 3.07}, "neighbours": {"Pa": "3 H at 2.29 Å, 3 S at 2.73 Å and 3 I at 3.21 Å", "H": "3 Pa at 2.29 Å", "S": "3 Pa at 2.73 Å", "I": "3 H at 3.07 Å and 3 Pa at 3.21 Å"}, "shortest_distances_of_other_pairs_Å": {"Pa–Pa": 3.94}, "lowest_mixture_of_other_formulas": [{"formula": "Pa2HS3", "space_group": "Pnma", "share_of_atoms": 0.5, "formation_energy_eV_per_atom": -1.717, "structure_is_from": "Alexandria"}, {"formula": "PaI4", "space_group": "P2_1/c", "share_of_atoms": 0.208, "formation_energy_eV_per_atom": -1.122, "structure_is_by_analogy": true}, {"formula": "PaH2I2", "space_group": "R-3m", "share_of_atoms": 0.208, "formation_energy_eV_per_atom": -0.87, "structure_is_from": "Alexandria"}, {"formula": "H2", "space_group": "I4/mmm", "share_of_atoms": 0.083, "formation_energy_eV_per_atom": -0.004, "structure_is_from": "the Materials Project"}], "energy_above_that_mixture_meV_per_atom": 13}, "notes_on_the_results": {"notes": ["Through its 3 H, 3 S and 3 I, Pa shares faces with 6 Pa.", "The strongest bonds, judged by their lengths, form layers, and the shortest contact between those is S–I at 3.94 Å.", "The formation energy is relative to tetragonal Pa, H₂ molecules, orthorhombic S₈ and solid I₂.", "The magnetic order is undecided, since the lowest states are too close to rank with confidence.", "Spin–orbit coupling's change in the states at the Fermi level is so large that it may come from a sharp peak in the density of states, and is then unreliable."]}, "run_times": {"relaxation_and_ground_state": ["The learned potential PET-MAD, first guess at the structure, which DFT may not use (4 atoms): 13 s on 4 vCPUs (AMD EPYC).", "r²SCAN+rVV10 single point, 9 runs: from 7 s (4 atoms, 108 k-points, spin-polarised) to 16 s (4 atoms, 242 k-points, spin-polarised, light settings) on 4 vCPUs (Intel Xeon), summing to 1.9 min.", "r²SCAN+rVV10 single point, 7 runs (spin-polarised, light settings): from 4 s (8 atoms, 128 k-points) to 67 s (16 atoms, 400 k-points) on 16 vCPUs, summing to 2.6 min.", "r²SCAN+rVV10 relaxation, 6 runs (spin-polarised): from 9 s (4 atoms, 400 k-points, 7 steps) to 1.8 min (16 atoms, 784 k-points, 2 steps) on 16 vCPUs, summing to 4.3 min.", "r²SCAN+rVV10 single point with band energies, 2 runs (4 atoms, 3,136 k-points, spin-polarised): 11 s (bands at 21 k-points) and 24 s (bands at 266 k-points) on 16 vCPUs.", "r²SCAN+rVV10 single point with density of states (4 atoms, 1,728 k-points, spin-polarised): 7 s on 16 vCPUs (AMD EPYC).", "r²SCAN+rVV10+SOC single point with density of states (4 atoms, 1,728 k-points): 34 s on 16 vCPUs (Intel Xeon).", "Together these used 2.3 vCPU-hours."]}}